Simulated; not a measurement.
{"formula": "ZnZr4S8", "space_group": "R-3m", "property": "band gap", "method": {"name": "HSE06, without phonons or spin–orbit coupling", "program": "dft", "known_error": "In our tests HSE06 closed several narrow gaps, of up to 0.3 eV, and an optical one of 0.75 eV. A zero can also be false where the real crystal has a lower symmetry."}, "notes": ["The calculation keeps the crystal's symmetry, so it could miss a gap that needs orbitals or charges to order, or atoms to pair."], "values": {"band_gap_eV": 0.0}, "structure": {"cell": {"a": 7.248, "c": 18.587}, "sites": [["Zn", "3a", 0, 0, 0], ["Zr", "3b", 0, 0, 0.5], ["Zr", "9d", 0.5, 0, 0.5], ["S", "6c", 0, 0, 0.2458], ["S", "18h", 0.1643, 0.8357, 0.0844]], "relaxed_in": "r²SCAN", "starting_structure": "a calculated one from the Alexandria database"}, "ground_state": {"method": "r²SCAN", "program": "dft", "energy_above_hull_meV_per_atom": 88, "band_gap_eV": 0.0, "magnetic_order": "none"}, "run_times": {"this_property": ["HSE06 single point with band energies (13 atoms, 4×4×4 k-mesh, bands at 3 k-points): 33 s on 16 vCPUs (AMD EPYC)."]}}